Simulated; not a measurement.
{"material": "amorphous Al₆₅B₂₄Ge₁₁ oxide", "family": "silicate glasses and oxynitrides", "design": {"base": "Al", "second": "Ge", "second_percent": 11, "third": "B", "third_percent": 24, "fourth": null, "fourth_percent": 0, "nitrogen": 0}, "nominal_atomic_percent": {"Al": 25.44, "B": 9.39, "Ge": 4.31, "O": 60.86}, "method": "The learned potential PET-MAD-S 1.6 cooled 6 melts of about 100 atoms (starting temperature 3200 to 3900 K) at 88 to 110 K/ps, with its pressure corrected to DFT's, to 45% of their starting temperature, and then to 300 K in a few ps. r²SCAN+rVV10 then relaxed each glass's atoms and volume at 0 K. Springs kept the hot anions from pairing. So fast a quench leaves more disorder than a real glass has, and the composition may really crystallise or unmix. VASP then calculated the cells in r²SCAN+rVV10 at one k-point, without spin. A cell counts as relaxed if no force is over 0.15 eV/Å. A learned potential proposes how the ions follow a strain or a field, and directions in which it slides are pinned. That can leave one cell's modulus a fifth too high. The moduli are Voigt's averages, an upper bound. Neighbours are counted within 1.32 times the cation's usual distance to its three nearest anions, and their means are over the cations. The mean bond length averages each kind of bond's median. The formation energy is from the elements' crystals and molecules, whose runs had their own cutoff and k-meshes, with no correction. The electrons' responses are plain r²SCAN's. The spectrum is of independent electrons on a finer mesh, with the empty bands raised by HSE06's shift. Tauc's line is fitted where α is 30,000 to 200,000 per cm, and no gap is given where it ends well below the cells' lowest transitions. The index is at 633 nm, from ε∞ in a finite field, with that spectrum's dispersion.", "check_against_measurements": {"summary": "Against measurements on dense films and bulk glasses of oxides and oxynitrides, this method's mean error, and its root-mean-square error in a change, were: density 1% low and 5% (45 cases); Young's modulus 18% low and 21% (29 cases); index 1% high and 3% (34 cases); dielectric constant κ 3% low and 37% (76 cases); Tauc gap 13% low and 23% (31 cases, and 1 with no value). Over amorphous materials of all sorts, they were 1% high and 2% for 50 bond lengths, and 1% high and 13% for 53 coordination numbers. No formation energy or thermal conductivity was compared.", "properties": {"density": {"bar": "met", "least_change_taken_as_resolved": "12%"}, "Young's modulus": {"bar": "missed, with an error in a change of 21% (23% among films), against a bar of 11% and 64% for predicting no change", "least_change_taken_as_resolved": "26%"}, "refractive index": {"bar": "missed, with an error in a change of 4.1% among films, against a bar of 3.5% and 19% for predicting no change", "least_change_taken_as_resolved": "7%"}, "dielectric constant κ": {"bar": "missed, with an error in a change of 37% (45% among films), against a bar of 15% and 90% for predicting no change", "least_change_taken_as_resolved": "57%"}, "Tauc gap": {"bar": "missed, with an error in a change of 23%, against a bar of 9% and 39% for predicting no change", "least_change_taken_as_resolved": "26%"}, "mean bond length": {"bar": "missed, with an error in a change of 2.7% among films, against a bar of 2% and 22% for predicting no change", "least_change_taken_as_resolved": "4%"}, "mean coordination number": {"bar": "missed, with an error in a change of 13% (15% among films), against a bar of 10% and 69% for predicting no change", "least_change_taken_as_resolved": "17%"}}}, "density_g_per_cm3": {"mean": 3.11, "standard_error": 0.042, "cells": 6}, "youngs_modulus_gpa": {"mean": 121.958, "standard_error": 6.676, "cells": 6}, "refractive_index": {"mean": 1.648, "standard_error": 0.01, "cells": 4}, "static_dielectric_constant": {"mean": 7.262, "standard_error": 0.157, "cells": 4}, "tauc_gap_ev": {"mean": 5.449, "standard_error": 0.088, "cells": 4}, "mean_coordination": {"mean": 4.261, "standard_error": 0.048, "cells": 6}, "mean_bond_length_angstrom": {"mean": 1.736, "standard_error": 0.005, "cells": 6}, "formation_energy_ev_per_atom": {"mean": -2.857, "standard_error": 0.009, "cells": 6}, "reuss_lower_bound_on_youngs_modulus_gpa": 102.166, "neighbours": {"Al": {"O": {"number": 4.638, "median_distance_angstrom": 1.813}}, "B": {"O": {"number": 3.125, "median_distance_angstrom": 1.386}}, "Ge": {"O": {"number": 4.5, "median_distance_angstrom": 1.796}}, "O": {"Al": {"number": 1.937, "median_distance_angstrom": 1.813}, "B": {"number": 0.481, "median_distance_angstrom": 1.386}, "Ge": {"number": 0.321, "median_distance_angstrom": 1.796}}}, "spectrum": {"note": "Near and below the gap it includes the defect states that so fast a quench leaves.", "photon_energy_ev": [4.4, 4.9, 5.4, 5.9, 6.4, 6.9, 7.4, 7.9, 8.4], "epsilon_2": [0.003, 0.002, 0.011, 0.044, 0.132, 0.297, 0.519, 0.733, 0.829]}, "notes_on_the_results": {"remarks": ["HSE06's highest filled and lowest empty levels at Γ, which may be a defect's, lie 5.11, 5.15, 4.17, 5.38 eV apart in the cells. It puts the six levels on each side of the gap 1.27 eV further apart, on average, than r²SCAN does.", "Tauc's line is fitted to the cells' mean r²SCAN spectrum of independent electrons, raised by that much, where α is 30,000 to 200,000 cm⁻¹. α first reaches 10,000 cm⁻¹ at 6.00 eV and 100,000 cm⁻¹ at 7.40 eV.", "The cells' own indices are 1.628, 1.642, 1.647, 1.676, and those cells' mean density is 3.104 g/cm³."]}, "run_times": ["melt and quench on the learned potential PET-MAD-S 1.6 (with VASP's single points, to correct its pressure), 6 runs (97 to 102 atoms): 7,412 to 10,510 s each on 4 vCPUs (AMD EPYC).", "r²SCAN+rVV10 relaxation in VASP, 6 runs (97 to 102 atoms): 358 to 660 s each on 16 vCPUs (AMD EPYC, Intel Xeon).", "r²SCAN response to a field in VASP, 4 runs (97 to 102 atoms): 810 to 1,835 s each on 16 vCPUs (AMD EPYC, Intel Xeon).", "r²SCAN+rVV10 force constants in VASP, 4 runs (97 to 102 atoms): 798 to 1,101 s each on 16 vCPUs (AMD EPYC).", "r²SCAN+rVV10 elastic constants in VASP, 6 runs (97 to 102 atoms): 1,067 to 1,638 s each on 16 vCPUs (AMD EPYC, Intel Xeon).", "HSE06 levels in VASP, 4 runs (97 to 102 atoms): 117 to 170 s each on 16 vCPUs (AMD EPYC).", "r²SCAN optical spectrum in VASP, 4 runs (97 to 102 atoms): 650 to 994 s each on 16 vCPUs (AMD EPYC, Intel Xeon)."]}